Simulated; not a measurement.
{"formula": "Cs2SiTeS2", "space_group": "C2/m", "property": "refractive index and optical absorption", "method": {"name": "r²SCAN+rVV10 by independent particles, moved to HSE06's gap, without excitons, local fields, phonons or spin–orbit coupling", "program": "dft", "known_error": "In our tests on 54 crystals with direct gaps over 1.2 eV, it missed the refractive index measured below the gap by 3% on average, while Abbe numbers were about a quarter too high, and absorption near the edge was often only half the measured."}, "notes": ["If p, d or f levels of Te form a band edge, spin–orbit coupling mixes them, which can brighten a weak or forbidden transition, though not one that parity forbids, and can shrink the spread between polarisations.", "The onsets share the error of HSE06's gap. In our tests on 150 semiconductors to which it gave 1 to 4 eV, HSE06 missed the measured gap by 0.3 eV on average, and was up to about 1 eV too narrow in ionic ones.", "Coordinates of k are in the reciprocal axes of the conventional cell.", "The remaining notes are on the crystal's structure and ground state.", "The gap in r²SCAN+rVV10 is typically 20 to 30% too narrow, by our tests."], "caution": "Some of these results are doubtful; see the notes after them.", "values": {"refractive_index_at_long_wavelengths": 1.98, "electronic_permittivity": 3.93, "refractive_index_at_589_nm": 2.06, "refractive_index_at_589_nm_by_polarisation": {"along b": 1.95, "at 21° from c": 2.05, "at 15° from a": 2.17}, "birefringence_at_long_wavelengths": 0.175, "birefringence_at_589_nm": 0.225, "abbe_number": 17, "onset_of_direct_absorption_at_1_per_μm_eV": 3.51, "onset_above_band_gap_eV": 0.26, "onset_of_direct_absorption_at_10_per_μm_eV": 4.05, "direct_absorption_at_589_nm_per_μm": 0, "efficiency_of_an_ideal_solar_cell_0.5_μm_thick_by_direct_absorption_percent": 1.1}, "structure": {"cell": {"a": 14.574, "b": 7.477, "c": 10.283, "beta": 126.56}, "sites": [["Cs", "4i", 0.0921, 0, 0.3397], ["Cs", "4i", 0.3228, 0, 0.2157], ["Si", "4i", 0.3936, 0, 0.8286], ["Te", "4i", 0.2033, 0, 0.7712], ["S", "4g", 0, 0.2844, 0], ["S", "4i", 0.39, 0, 0.6245]], "relaxed_in": "r²SCAN+rVV10", "starting_structure": "a calculated one from the Open Quantum Materials Database"}, "ground_state": {"method": "r²SCAN+rVV10", "program": "dft", "energy_above_hull_meV_per_atom": 15, "magnetic_order": "none"}, "notes_on_the_results": {"notes": ["Every transition is moved up by 0.56 eV, which makes the least direct gap 3.32 eV, as in HSE06. The band gap in HSE06 is 3.26 eV, and without phonons nothing is absorbed between the two.", "The transition across r²SCAN+rVV10's least direct gap, at the zone-boundary point k = (1, 0, −0.5), is weak: its Kane energy 2|p|²/m is 0.01 eV, as a mean over polarisations. The first transition at that point whose mean Kane energy is 1 eV or more lies 1.11 eV higher.", "Some polarisation reaches 1 per μm at 3.48 eV, and at 3.90 eV all of them do, a spread of 0.41 eV. The first polarisation lies nearly perpendicular to the bc plane and the last along b, 90° apart.", "Up to 10 eV, the mean ε₂, smoothed by 0.1 eV, has peaks of 3.9 at 5.2 eV, 5.1 at 6.2 eV, 5.5 at 7.0 eV and 7.9 at 7.7 eV.", "Spin–orbit coupling, which is left out, narrows the least direct gap by 0.13 eV, and may move the onsets by as much."]}, "run_times": {"this_property": ["HSE06 single point with band energies (12 atoms, 3×3×3 k-mesh, bands at 5 k-points): 32 s on 16 vCPUs (Intel Xeon).", "r²SCAN+rVV10 single point with independent-particle optics (12 atoms, 45 k-points, 126 bands, k·p interpolation between the k-points): 2.0 min on 4 vCPUs (Intel Xeon).", "r²SCAN+rVV10 single point with independent-particle optics (12 atoms, 45 k-points, 1 k-point for the optics, 31 empty bands): 53 s on 4 vCPUs (Intel Xeon).", "Together these used 20 vCPU-minutes."]}}